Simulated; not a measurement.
{"formula": "CaMn3Ga4O12", "space_group": "Im-3", "property": "relaxed structure and formation energy", "method": {"name": "r²SCAN+U (U = 1.7 eV on Mn)", "program": "dft", "known_error": "On oxides and halides with a U in our tests, it missed measured formation enthalpies by 0.03 eV per atom and volumes by 1% on average. Its competing phases and elements may have used any of our builds. Put on one zero, their energies agreed within 0.13 meV per atom in nine of ten, but about one magnetic run in fifty ended in another state."}, "notes": ["A learned potential took the relaxation's first steps, and DFT finished it. No distortion of lower symmetry was looked for, except any that an order of spins or orbitals brings, so the crystal may be unstable against one.", "The hull is built from a list of measured and predicted phases of these elements, in the same method. Most of those were relaxed by a learned potential and then loosely by DFT, which in a few left the potential's cell as it was.", "The energies of the metals with a U, and of O₂, F₂ and Cl₂, each have a shift that is fitted to measured formation enthalpies.", "The states at the Fermi level are averaged over about 0.1 eV.", "The formation energy is relative to fcc Ca, Mn's fitted energy, α-Ga and O₂'s fitted energy.", "Our list of phases has no other structure of this formula, so none was compared.", "r²SCAN+U can choose the wrong magnetic order, or give one to a crystal that really has none."], "caution": "Some of these results are doubtful; see the notes after them.", "structure": {"cell": {"a": 7.363}, "sites": [["Ca", "2a", 0, 0, 0], ["Mn", "6b", 0, 0.5, 0.5], ["Ga", "8c", 0.25, 0.25, 0.25], ["O", "24g", 0, 0.1775, 0.3114]], "relaxed_in": "r²SCAN+U (U = 1.7 eV on Mn)", "before_relaxation": {"source": "a calculated one from the Alexandria database", "space_group": "Im-3", "cell": {"a": 7.478}, "sites": [["Ca", "2a", 0, 0, 0], ["Mn", "6b", 0, 0.5, 0.5], ["Ga", "8c", 0.25, 0.25, 0.25], ["O", "24g", 0, 0.1776, 0.3105]]}}, "values": {"formation_energy_eV_per_atom": -2.143, "energy_above_hull_meV_per_atom": 97, "band_gap_eV": 0.0, "states_at_fermi_level_per_eV_per_atom": 0.3, "unenhanced_sommerfeld_coefficient_mJ_per_K2_per_mol_of_atoms": 0.71, "density_g_per_cm3": 5.62, "volume_Å3_per_atom": 9.98, "magnetic_order": "ferromagnetic", "kind_of_order_is_decided_in_this_method": true, "net_moment_μB_per_formula_unit": 11.0, "dimensions_of_bonding": 3, "is_polar": false, "nearest_neighbours_Å": {"Mn–O": 1.91, "Ga–O": 1.97, "Ca–O": 2.64}, "neighbours": {"Ca": "12 O at 2.64 Å [CaO₁₂ icosahedron]", "Mn": "8 O (4 at 1.91 and 4 at 2.75 Å) [MnO₄ square, angles 87 to 93°; 4 more O at 3.30 Å]", "Ga": "6 O at 1.97 Å [GaO₆ octahedron]", "O": "2 Mn at 1.91 and 2.75 Å, 2 Ga at 1.97 Å and 1 Ca at 2.64 Å"}, "shortest_distances_of_other_pairs_Å": {"Ca–Ga": 3.19, "Mn–Ga": 3.19, "Ca–Mn": 3.68, "Mn–Mn": 3.68, "Ga–Ga": 3.68}, "lowest_mixture_of_other_formulas": [{"formula": "Ga2O3", "space_group": "C2/m", "share_of_atoms": 0.5, "formation_energy_eV_per_atom": -2.176, "structure_is_from": "the Materials Project"}, {"formula": "CaMn7O12", "space_group": "Im-3", "share_of_atoms": 0.25, "formation_energy_eV_per_atom": -2.162, "structure_is_from": "the Materials Project"}, {"formula": "Ca2Mn3O8", "space_group": "C2/m", "share_of_atoms": 0.163, "formation_energy_eV_per_atom": -2.432, "structure_is_from": "the Materials Project"}, {"formula": "CaMn2O4", "space_group": "Pbcm", "share_of_atoms": 0.087, "formation_energy_eV_per_atom": -2.469}], "energy_above_that_mixture_meV_per_atom": 97}, "notes_on_the_results": {"notes": ["Through its 12 O, Ca shares faces with 8 Ga, edges with 6 Mn, and corners with 12 Mn. Through its 8 O, Mn shares edges with 2 Ca, 4 Mn and 8 Ga, and corners with 4 Ca. Through its 6 O, Ga shares faces with 2 Ca, edges with 6 Mn, and corners with 6 Ga (Ga–O–Ga 138°).", "Occupations of the d shells' natural orbitals, out of 1 for each spin, with U = 1.7 eV on Mn: Mn, majority 1.00 × 2, 0.97, 0.93, 0.51 and minority 0.29, 0.10 × 2, 0.06, 0.05.", "The electrons with a U may settle in several states, and this is the lowest that a search found in this cell.", "Its Fermi level lies about 0.2 eV below a gap of about 2.7 eV, with 1 hole between them for every 20 atoms. A functional without exact exchange, or a high symmetry, can spread out a carrier that the real crystal traps.", "The crystal comes out as a metal with its U, which suits insulators: a U favours moments, and an order of charges or orbitals that would open a gap can be missed."]}, "run_times": {"relaxation_and_ground_state": ["The learned potential PET-OMat, first guess at the structure, which DFT may not use (20 atoms): 6 s on 4 vCPUs (Intel Xeon).", "r²SCAN+U single point, 5 runs (20 atoms, spin-polarised): from 8 s (3×3×3 k-mesh, light settings) to 21 s (4×4×4 k-mesh) on 4 vCPUs (Intel Xeon), summing to 74 s.", "r²SCAN+U single point, 10 runs (spin-polarised): from 7 s (20 atoms, 8×8×8 k-mesh) to 4.0 min (40 atoms, 256 k-points) on 16 vCPUs, summing to 9.1 min.", "r²SCAN+U search for the lowest filling of the orbitals, 2 runs (20 atoms, 3×3×3 k-mesh, spin-polarised, light settings): 9 to 13 s each on 4 vCPUs (Intel Xeon).", "r²SCAN+U relaxation, 4 runs (spin-polarised): from 18 s (20 atoms, 6×6×6 k-mesh, 5 steps) to 3.2 min (80 atoms, 48 k-points, 6 steps) on 16 vCPUs, summing to 5.0 min.", "r²SCAN+U single point with band energies, 2 runs (20 atoms, 8×8×8 k-mesh, spin-polarised): 9 s (bands at 27 k-points) and 13 s (bands at 90 k-points) on 16 vCPUs (AMD EPYC).", "Together these used 4.0 vCPU-hours."]}}